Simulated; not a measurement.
{"formula": "LaZn5", "space_group": "P6/mmm", "property": "surface energy and work function", "of": {"face": "(0 0 0 1)", "terminations": ["LaZn2, with 3 Zn at 2.10 Å beneath it as cut", "3 Zn, with LaZn2 at 2.10 Å beneath it as cut"]}, "method": {"name": "r²SCAN on a slab", "program": "dft", "known_error": "In our r²SCAN tests, work functions were 0.2 eV too low on average and up to 0.7 (37 faces of 16 crystals), and five elements' mean surface energies within 21% of measurement; compounds' are untested."}, "notes": ["The surface stress is rough: in our test on one face of a metal, it went from 0.8 to 1.9 N/m with the mesh and the thickness.", "The cut breaks 23.6 La–Zn (3.43 Å) and 23.6 Zn–Zn (2.62 Å) bonds per nm², for the two new faces together.", "The slab's two sides differ, so its energy and stress are their means, and any pair of numbers is in the order of the terminations.", "The slab is bare and stoichiometric. A learned potential (PET-OMat) chose its cut and starting positions, from which r²SCAN relaxed it, with its middle held. A reconstruction may have been missed, and no other thickness was tried."], "caution": "The crystal's structure or ground state is in some doubt; see the notes after the results.", "structure": {"cell": {"a": 5.423, "c": 4.205}, "sites": [["La", "1a", 0, 0, 0], ["Zn", "2c", "1/3", "2/3", 0], ["Zn", "3g", 0.5, 0, 0.5]], "relaxed_in": "r²SCAN", "starting_structure": "a measured one from the Crystallography Open Database", "slab": {"atoms": 24, "thickness_A": 16.8, "surface_cell": {"a": 5.42, "b": 5.42, "gamma": 120.0}}}, "values": {"mean_surface_energy_J_per_m2": 1.21, "work_function_eV": [3.71, 4.67], "mean_tensile_surface_stress_averaged_over_directions_N_per_m": 2.2, "outer_atoms_move_out_from_slab_middle_A": [{"La": 0.0, "Zn": 0.06}, {"Zn": 0.1}]}, "ground_state": {"method": "r²SCAN", "program": "dft", "energy_above_hull_meV_per_atom": 1, "magnetic_order": "none"}, "notes_on_the_results": {"notes": ["The remaining notes are on the crystal's structure and ground state.", "Learned potentials relaxed some other structures of this formula and put them higher, and DFT didn't calculate them, so one may still be lower."]}, "run_times": {"this_property": ["The learned potential PET-OMat, first guess at the structure, which DFT may not use (6 atoms): 7 s on 4 vCPUs (AMD EPYC).", "The learned potential PET-OMat, screening and relaxations of candidate slabs, 3 runs (at most 112 atoms): from 48 s (1 face) to 3.2 min (12 faces) on 16 vCPUs (AMD EPYC), summing to 4.9 min.", "r²SCAN relaxation in a fixed cell, 6 runs (cell with vacuum): from 23 s (24 atoms, 49 k-points, 4 steps) to 3.4 min (60 atoms, 24 k-points, 5 steps) on 16 vCPUs (AMD EPYC), summing to 8.7 min.", "r²SCAN single point, 8 runs: from 17 s (24 atoms, 100 k-points, cell with vacuum) to 8.9 min (60 atoms, 48 k-points, cell with vacuum) on 16 vCPUs (AMD EPYC), summing to 17 min.", "r²SCAN single point, 3 runs (6 atoms): from 15 s (1,600 k-points) to 45 s (2,100 k-points) on 4 vCPUs (AMD EPYC), summing to 93 s.", "Together these used 8.2 vCPU-hours.", "These runs were for 6 cuts of its faces together."]}}